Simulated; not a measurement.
{"formula": "Ba3SrNi2", "space_group": "C2/m", "property": "magnetic moments under pressure", "method": {"name": "r²SCAN+rVV10, from cells of slightly less and more volume with the shape and atoms relaxed, at 0 K", "program": "dft", "known_error": "In our tests of r²SCAN on three strongly magnetic metals, the net moment's fall with pressure was within 12% of the measured one in two of them, but three times too small in YFe₂, and in 29 crystals whose d ln m/d ln V was 1 or more, another meta-GGA found no magnetic order in half, and typically differed by a factor of two in the rest."}, "notes": ["Its molecules, chains or layers are only weakly bound to one another, so the modulus, and any slope per GPa, is rough.", "The remaining notes are on the crystal's structure and ground state.", "r²SCAN+rVV10 can give a metal moments that are too large, or that the real one lacks, and can choose the wrong order."], "structure": {"cell": {"a": 19.495, "b": 4.276, "c": 14.713, "beta": 125.45}, "sites": [["Ba", "4i", 0.0937, 0, 0.4537], ["Ba", "4i", 0.0906, 0, 0.9551], ["Ba", "4i", 0.3362, 0, 0.2274], ["Sr", "4i", 0.3368, 0, 0.7233], ["Ni", "4i", 0.2542, 0, 0.4758], ["Ni", "4i", 0.2571, 0, 0.9796]], "relaxed_in": "r²SCAN+rVV10", "starting_structure": "a calculated one from the Alexandria database"}, "values": {"log_moment_slope_with_log_volume": -0.32, "hydrostatic_bulk_modulus_GPa": 11.9}, "ground_state": {"method": "r²SCAN+rVV10", "program": "dft", "energy_above_hull_meV_per_atom": 49, "magnetic_order": "ferrimagnetic"}, "notes_on_the_results": {"notes": ["With 2% less and more volume (steps of 0.02 in ln V), and the shape and atoms relaxed, in the same magnetic order, the pressure changes by +0.24 and −0.23 GPa, which is a bulk modulus of 11.9 GPa. Each 1% of volume changes a by 0.38%, b by 0.19% and c by 0.56%, and the angles too.", "The integral of the spin density's size, which is 0.42 μB per atom, changes by +0.51% when squeezed and by −0.76% when stretched, so d ln m/d ln V is −0.32. The net moment changes by +0.028 and −0.026 μB per formula unit.", "The remaining notes are on the crystal's structure and ground state.", "Its opposed Ni moments are equal, as in an antiferromagnet, and it counts as ferrimagnetic only because no symmetry relates their sites."]}, "run_times": {"this_property": ["r²SCAN+rVV10 relaxation in a fixed cell, 7 runs (12 atoms, 225 k-points, spin-polarised): from 55 s (1 step) to 3.0 min (2 steps) on 16 vCPUs, summing to 13 min."]}}